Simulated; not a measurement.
{"formula": "Pt7Al2Sn", "space_group": "I4/mmm", "property": "Mössbauer parameters", "of": {"nucleus": "119Sn"}, "method": {"name": "r²SCAN", "program": "dft", "known_error": "In our tests its isomer shifts missed 27 measured ones by 0.12 mm/s on average, and its splittings were typically a quarter off, and too large for tin(II)."}, "notes": ["The parameters are for atoms at rest. Velocities are for the γ ray of 23.87 keV. The splitting has the sign of eQVzz, for the excited level's tabulated quadrupole moment Q of −132 mb (Stone, IAEA, INDC(NDS)-0833, 2021).", "The isomer shift is against CaSnO₃ or SnO₂, from the density at the nucleus by a straight line that is fitted to the measured shifts of 27 sites. How well it ranks similar crystals hasn't been tested.", "Spin–orbit coupling is left out, which can move the gradients at and beside Pt and Sn. In our tests it moved some heavy elements' by next to nothing, and Bi's in Bi₂Se₃ by over half."], "structure": {"cell": {"a": 4.056, "c": 19.681}, "sites": [["Pt", "2a", 0, 0, 0], ["Pt", "4d", 0, 0.5, 0.25], ["Pt", "8g", 0, 0.5, 0.1016], ["Al", "4e", 0, 0, 0.1763], ["Sn", "2b", 0, 0, 0.5]], "relaxed_in": "r²SCAN", "starting_structure": "a calculated one from the Alexandria database"}, "values": {"sites": {"Sn": {"isomer_shift_mm_per_s": 1.29, "quadrupole_splitting_mm_per_s": 0.06, "Vzz_1e21_V_per_m2": -0.67, "asymmetry": 0, "Vzz_axis": "along c"}}}, "ground_state": {"method": "r²SCAN", "program": "dft", "energy_above_hull_meV_per_atom": 77, "magnetic_order": "none"}, "notes_on_the_results": {"notes": ["At Sn, a coarser mesh of k-points changes the quadrupole splitting by 0.01 mm/s.", "By Löwdin's projections, Sn's valence shell holds 1.41 s and 2.61 p electrons, of which the p orbital along the axis of Vzz holds 0.88 electrons, and the two across it 0.86 each on average. These counts move charge from anions to cations, so they compare only between sites with like neighbours, and to about 0.03 electron. In our tests an imbalance of under 0.2 electron followed the gradient poorly. In a few test crystals an s electron was worth about +3.6 mm/s of shift, and a p electron −0.4."]}, "run_times": {"this_property": ["r²SCAN single point with electric field gradients (10 atoms, 2,352 k-points): 22 s on 16 vCPUs (Intel Xeon).", "r²SCAN single point with electric field gradients (10 atoms, 1,152 k-points): 61 s on 4 vCPUs (Intel Xeon).", "r²SCAN single point (10 atoms, 576 k-points): 47 s on 4 vCPUs (Intel Xeon).", "Together these used 13 vCPU-minutes."]}}